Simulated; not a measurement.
{"formula": "LiBa4Ga5Se12", "space_group": "P-42_1c", "property": "the band gap as a Kohn–Sham gap plus an explicit derivative discontinuity", "method": {"name": "the GLLB-SC potential, starting from the crystal as relaxed in r²SCAN+rVV10", "program": "GPAW 26.7.0", "run_in": "GLLB-SC", "in_general": "Kuisma and colleagues' potential (2010) models exact exchange, and jumps when an electron is added. It runs self-consistently on the ground state's structure, in any antiferromagnetic order, without spin–orbit coupling. Against measured gaps (Tran and Blaha's list, 2017), at measured cells, ours err by 0.35 eV without bias for 29 common s–p semiconductors. They average 0.8 eV too high for 19 wide-gap insulators, and 0.9 too low for four copper(I) compounds. GPAW gives the levels and the discontinuity, and our own scripts find the band edges. Any check in JDFTx uses pseudopotentials from an atomic solver of our own, since it can't read GPAW's files."}, "values": {"band_gap_in_GLLB-SC_in_eV": 3.42, "excess_of_the_least_direct_gap_over_the_band_gap_in_GLLB-SC_in_eV": 0}, "structure": {"cell": {"a": 13.612, "c": 6.525}, "sites": [["Li", "2a", 0, 0, 0], ["Ba", "8e", 0.0209, 0.3062, 0.0498], ["Ga", "2b", 0, 0, 0.5], ["Ga", "8e", 0.1431, 0.7557, 0.5527], ["Se", "8e", 0.0136, 0.6418, 0.5485], ["Se", "8e", 0.095, 0.9032, 0.7355], ["Se", "8e", 0.197, 0.7938, 0.2099]], "relaxed_in": "r²SCAN+rVV10", "starting_structure": "a measured one from the Crystallography Open Database"}, "notes_on_the_results": {"notes": ["Band gap in GLLB-SC, by GPAW, on the structure that r²SCAN+rVV10 gave: 3.42 eV, direct, at Γ.", "The Kohn–Sham levels lie 2.47 eV apart, and the derivative discontinuity raises the empty ones by 0.95 eV.", "Band gap in r²SCAN+rVV10 itself, by our DFT code in the ground state: 2.43 eV, direct, at Γ."]}, "run_times": {"this_calculation": ["GPAW, GLLB-SC ground state and band-edge search (44 atoms, 8 k-points): 1.7 h on 16 vCPUs (AMD EPYC)."]}}